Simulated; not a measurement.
{"formula": "GeSi", "space_group": "F-43m", "property": "point defect", "of": {"defect": "Be on Ge's site"}, "method": {"name": "r²SCAN supercell at one k-point, searched from several starting structures in PBEsol, corrected for its size, and set against HSE06's band edges, with the energies of the states that are stable or nearly so from a larger supercell of 128 atoms", "program": "VASP 6.6.1, with our DFT code for the band edges and the permittivity, and pydefect 0.10.1 for the correction", "known_error": "This sort of defect wasn't checked systematically, but donors' levels deeper than 0.1 eV were 0.4 eV from measured ones on average, and anion vacancies' 0.6 eV; formation energies were 0.5 eV off for Schottky and Frenkel pairs, nearly all in halides, and a like calculation of neutral oxygen vacancies was 0.8 eV off; those tests had no larger supercell."}, "notes": ["Charges from 0 to −2 were calculated, in a supercell of 54 atoms whose images lie 11.8 Å apart. There, at one mean-value k-point, away from Γ, VASP relaxed eight defect structures with PBEsol, and then, with r²SCAN, the best at each charge that the defect held. A relaxation stops, often at its first step in the second functional, once it is predicted to gain under 4 meV more in the first or 8 meV in the second, and that gain is counted. One that runs out of steps may have up to 50 meV left. The size correction (after Kumagai and Oba) uses a static permittivity of 13.0.", "Only the nearest neighbours are listed, so longer bonds may be left out."], "caution": "Some of these results are doubtful; see the notes after them.", "values": {"host_band_gap_eV": 1.1, "stable_charges": [0, -1, -2], "further_charges_may_be_stable": true, "transition_levels": [{"charges": "0/-1", "above_valence_band_eV": 0.03, "below_conduction_band_eV": 1.07, "kind": "shallow acceptor"}, {"charges": "-1/-2", "above_valence_band_eV": 0.13, "below_conduction_band_eV": 0.97, "kind": "shallow acceptor"}], "formation_energy_with_fermi_level_at_valence_band_top_eV": {"0": 2.31, "-1": 2.34, "-2": 2.47}, "formation_energy_with_fermi_level_in_mid_gap_eV": 1.37, "growth_for_these_energies": {"favours_the_defect": "most", "chemical_potentials_from_elements_at_0_K_eV": {"Be": 0.0, "Ge": 0.0}, "in_equilibrium_with": ["the phases into which the crystal would decompose, in its place", "elemental Be", "elemental Ge"]}}, "structure": {"cell": {"a": 5.545}, "sites": [["Ge", "4a", 0, 0, 0], ["Si", "4c", 0.25, 0.25, 0.25]], "relaxed_in": "r²SCAN", "starting_structure": "a calculated one from the Materials Project"}, "ground_state": {"method": "r²SCAN", "program": "our DFT code", "energy_above_hull_meV_per_atom": 13, "magnetic_order": "none"}, "notes_on_the_results": {"notes": ["Aligned by the mean electrostatic potential, HSE06's valence-band top lies 0.20 eV below r²SCAN's, and its conduction-band bottom 0.13 eV above r²SCAN's, whose gap is 0.78 eV with the supercell's settings. Unless it is said below, a deep level stays put while those edges move, so its depth changes by that edge's shift.", "With r²SCAN, VASP also relaxed the states that are stable or nearly so in a larger supercell, of 128 atoms whose images lie 15.7 Å apart, and corrected them likewise. That changed their energies by +0.02 eV at −2. The results include those changes, while the structures and any other state's energy are the first cell's. Counting from the valence-band top, the first cell alone gave (0/−1) shallow, about 0.032 eV from the valence-band top by a hydrogen-like model; (−1/−2) shallow, about 0.13 eV from the valence-band top by a hydrogen-like model.", "The level (0/−1) is shallow: no deeper state of its hole was found by a search that began in PBEsol, and a hydrogen-like model with a calculated band mass of 0.4 free-electron masses binds it by roughly 0.032 eV. The level (−1/−2) is shallow: no deeper state of its hole was found by a search that began in PBEsol, and a hydrogen-like model with a calculated band mass of 0.4 free-electron masses binds it by roughly 0.13 eV.", "At a charge of −2, it has 4 Si at 2.19 Å, where Ge had 4 Si at 2.40 Å.", "These energies put the crystal 13 meV per atom above its competing phases of other formulas, which is within the functional's error, so it is taken as level with them, which narrows the chemical potentials' range or fixes them.", "No run was made at a positive charge, since the search stops where PBEsol shows no level of the defect's own for more holes, so such a state isn't ruled out.", "Another form of this crystal is 5 meV per atom lower, so this one may be unstable to a distortion that this supercell can't hold.", "The functionals r²SCAN, HSE06 and DD-RSH-CAM agree that this defect can turn negative (an acceptor level), and that it is stable at a charge of 0, −1 and −2. A level counts here however deep it is, and needn't dope the crystal. Further charges may be stable in each. No level has a value in two of them. These results aren't independent: each hybrid starts from r²SCAN's structures and spins and tries no other charge, and r²SCAN takes HSE06's band edges.", "Across a series of dopants on Ge's site in this crystal, r²SCAN, HSE06 and DD-RSH-CAM mostly agree on the trend of the levels that all three give as values. Among 18 dopants, 131 pairs of those levels have the same charges and lie at least 5% of the gap apart in some functional, and all three put 125 of these pairs in the same order. That leaves out any level that one of them doesn't settle, on which they may agree less. On whether a dopant can turn positive, negative, both or neither anywhere in the gap, they agree for 22 of the 24 whose stable charges all three give.", "The remaining notes are on the crystal's structure and ground state.", "At its size, the gap in r²SCAN is typically 20 to 40% too narrow, by our tests, and can be under half the real one."]}, "run_times": {"this_property": ["Our DFT code, r²SCAN single point (2 atoms, 6×6×6 k-mesh): 2 s on 4 vCPUs (AMD EPYC 9R05).", "Our DFT code, HSE06 single point with band energies (2 atoms, 7×7×7 k-mesh, bands at 3 k-points): 6 s on 16 vCPUs (AMD EPYC).", "Our DFT code, r²SCAN single point with band energies (2 atoms, 432 k-points, bands at 4 k-points): 3 s on 4 vCPUs (Intel Xeon 6975P-C).", "Our DFT code, r²SCAN DFPT Γ-point phonons, permittivity and Born charges with their ground state (2 atoms, 7×7×7 k-mesh, 10×10×10 k-mesh for the density and further k-points of its own for the field's response): 12 s on 4 vCPUs (Intel Xeon 6975P-C).", "pydefect, finite-size charge corrections, 7 runs: 2 s each on 4 vCPUs (AMD EPYC), summing to 14 s.", "Its runs, timed or not, include those on the perfect crystal, and any on an element, but not those behind its hull of competing phases."]}}